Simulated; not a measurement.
{"formula": "Y4CuTe3", "space_group": "Cmmm", "property": "Bader charges", "method": {"name": "r²SCAN+rVV10, with Bader's analysis of the density", "program": "our DFT code", "known_error": "In our tests on over 100 crystals, our DFT code's and VASP's mean charges of an element differed by 0.01 e in the median, and by about 0.3 e at most, in perchlorates, where our DFT code's match a calculation with all the electrons."}, "notes": ["Sites are numbered by element in the order of the structure's list, and are given only where an element's atoms differ by 0.05 e or more.", "A Bader charge is not an oxidation state: in a salt it's usually smaller, and in an alloy it also counts how the atoms share the space.", "Our own script averages the atoms' charges, and gives any maximum of the density on a bond between two like atoms of a non-metal or metalloid to those atoms.", "Electrons between the atoms, as in an electride, count as an atom's unless the density has a maximum there.", "The values leave out spin–orbit coupling."], "structure": {"cell": {"a": 8.819, "b": 12.144, "c": 4.146}, "sites": [["Y", "4g", 0.2783, 0, 0], ["Y", "4j", 0, 0.2648, 0.5], ["Cu", "2c", 0.5, 0, 0.5], ["Te", "2d", 0, 0, 0.5], ["Te", "4e", 0.25, 0.25, 0]], "relaxed_in": "r²SCAN+rVV10", "starting_structure": "a calculated one from the Alexandria database"}, "values": {"mean_charges_e": {"Y": 1.64, "Cu": -2.09, "Te": -1.5}, "charges_of_unlike_sites_e": {"Te1": -1.41, "Te2": -1.54}, "mean_basin_volumes_Å3": {"Y": 17.3, "Cu": 32.9, "Te": 40.0}}, "ground_state": {"method": "r²SCAN+rVV10", "program": "our DFT code", "energy_above_hull_meV_per_atom": 50, "magnetic_order": "none"}, "run_times": {"this_property": ["Our DFT code, r²SCAN+rVV10 single point with Bader charges (8 atoms, 384 k-points): 39 s on 4 vCPUs (AMD EPYC)."]}}